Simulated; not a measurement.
{"formula": "TiAuIn", "space_group": "F-43m", "property": "quasiparticle band gap", "method": {"name": "G₀W₀ from r²SCAN with the DFT code's correction for the incomplete basis, without phonons or spin–orbit coupling, but for the values that name the coupling", "program": "The DFT code, with the basis correction from", "known_error": "In our tests on 28 compounds of Ti, V or Cr, G₀W₀ from r²SCAN with the basis correction and the self-energy's diagonal alone missed 9 measured band gaps by 0.3 eV on average (by 6% in the median) and by 0.9 at worst, and was too wide in 7 and too narrow in 2. It lay from 0.27 eV below to 2.61 eV above the 19 measured optical gaps, which excitons can lower, and differed from them by 32% in the median. Spin–orbit coupling was included in 24 of those tests."}, "notes": ["For the gap with spin–orbit coupling, each band edge is moved as the coupling moves it in r²SCAN."], "caution": "The crystal's structure or ground state is in some doubt; see the notes after the results.", "values": {"band_gap_eV": 0.49, "gap_type": "indirect", "valence_top_at": "Γ", "conduction_bottom_at": "X", "least_direct_gap_eV": 0.95, "least_direct_gap_at": "X", "numerical_error_eV": 0.25, "quasiparticle_weight_at_valence_top": 0.68, "quasiparticle_weight_at_conduction_bottom": 0.69, "gap_between_the_same_states_in_r²SCAN_eV": 0.54, "gap_between_the_same_states_with_bare_exchange_eV": null, "band_gap_with_spin_orbit_eV": 0.42, "least_direct_gap_with_spin_orbit_eV": 0.85}, "structure": {"cell": {"a": 6.29}, "sites": [["Ti", "4a", 0, 0, 0], ["Au", "4c", 0.25, 0.25, 0.25], ["In", "4b", 0.5, 0.5, 0.5]], "relaxed_in": "r²SCAN", "starting_structure": "a calculated one from the Alexandria database"}, "ground_state": {"method": "r²SCAN", "program": "dft", "energy_above_hull_meV_per_atom": 4, "band_gap_eV": 0.54, "band_gap_with_spin_orbit_eV": 0.46, "magnetic_order": "none"}, "notes_on_the_results": {"notes": ["On 343 k-points, with the screening and the empty bands cut off at 100 eV, G₀W₀'s gap is an unconverged 0.51 eV between the final edge states. Extrapolating the mesh, from 128 and 343 points, changes that by 0.00 eV. The DFT code's own correction for the incomplete basis, taken from two further runs on that finer mesh, one without it and one with it and with the program's own choice of bands and screening cutoff, changes it by −0.02 eV. An edge lies between the mesh's points, where the correction is interpolated. The numerical error is about ±0.25 eV, mostly from the basis. The basis's share of that error isn't measured for this crystal, but is taken as 40% of the correction, and at least 0.25 eV.", "An edge lies at a k-point that only the coarser mesh has, so the gap with bare exchange isn't given.", "The compact d levels of Au and Ti converge very slowly with the basis in GW, so where they form a band edge, the gap rests on the DFT code's correction for that basis, and may be off by a few tenths of an eV. Its accuracy isn't established for Au and Ti, where the error may be larger.", "As is usual, this G₀W₀ takes only the self-energy's diagonal, and linearises the quasiparticle equation. The weights Z are from the runs without the basis correction.", "The DFT code gives the quasiparticle levels and their correction for the basis, and our own scripts extrapolate them in k-points and interpolate them onto a denser mesh of k-points.", "The remaining notes are on the crystal's structure and ground state.", "Learned potentials relaxed some other structures of this formula and put them higher, and DFT didn't calculate them, so one may still be lower."]}, "run_times": {"this_property": ["G₀W₀@r²SCAN quasiparticle energies with their ground state, 2 runs (3 atoms, 163 bands, 100 eV screening cutoff): 18 s (128 k-points) and 43 s (7×7×7 k-mesh) on 4 vCPUs (Intel Xeon).", "r²SCAN single point with band energies, 2 runs (3 atoms, 7×7×7 k-mesh): 4 s (bands at 1 k-point) and 5 s (bands at 24 k-points) on 4 vCPUs (Intel Xeon).", "G₀W₀@r²SCAN quasiparticle energies without the basis correction, with their ground state (3 atoms, 7×7×7 k-mesh, 163 bands, 100 eV screening cutoff): 2.2 min on 4 vCPUs (Intel Xeon).", "G₀W₀@r²SCAN quasiparticle energies with the basis correction, with their ground state (3 atoms, 7×7×7 k-mesh, 121 bands, 100 eV screening cutoff): 2.2 min on 4 vCPUs (Intel Xeon).", "r²SCAN+SOC single point with band energies (3 atoms, 6×6×6 k-mesh, with a search for the band edges over many further k-points): 11 s on 4 vCPUs (Intel Xeon).", "Together these used 23 vCPU-minutes."]}}